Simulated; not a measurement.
{"formula": "CaPb2UO6", "space_group": "P2_1/c", "property": "Seebeck coefficient against doping and temperature", "of": {"carriers": "holes"}, "method": {"name": "Boltzmann equation at a constant relaxation time, on HSE06's bands with spin–orbit coupling, as our own script fitted them to its levels and r²SCAN's", "program": "The DFT code and BoltzTraP2 26.3.1", "known_error": "In our only tests with gaps over 1 eV in r²SCAN, on three oxides and TiCoSb, whose gaps reach 2.2 eV, it fell short of all 14 measured coefficients, typically by a third. Our checks add no k-points between the lines that a note describes, so a value can occasionally be off by several times what they show, above all where many bands cross near an edge, as in a supercell."}, "notes": ["Each mass is that of one parabolic band with as many holes and the same conductivity or Seebeck coefficient.", "The values without an axis are for grains of all orientations side by side. In so low a symmetry the axes are the conductivity's principal ones, which are found anew at each doping and temperature.", "While one sign of carrier conducts, the coefficient depends on how the relaxation time changes with energy, and not on its length. The second set of values has scattering in proportion to the density of states, which in doped crystals missed measurements by more, nearly always falling short, and sometimes had the wrong sign.", "The highest power factor is sought among the dopings of 10¹⁷ to 10²¹ per cm³ that give the coefficient the carriers' own sign, and leave the Fermi level within 0.5 eV of the gap.", "Doping only moves the Fermi level in the static crystal's bands, which is crude at 10²¹ per cm³. Phonon drag and polarons are left out, and whether the crystal can be so doped or so heated isn't calculated.", "The remaining notes are on the crystal's structure and ground state.", "Where empty 5f levels set the gap, that in r²SCAN can be far narrower than a hybrid functional's, and we haven't tested it against measurement.", "With spin–orbit coupling a gap in r²SCAN is usually too narrow, so it needn't be nearer the real one than the gap without."], "caution": "Some of these results are doubtful; see the notes after them.", "structure": {"cell": {"a": 5.872, "b": 6.17, "c": 10.459, "beta": 123.87}, "sites": [["Ca", "2a", 0, 0, 0], ["Pb", "4e", 0.2437, 0.0493, 0.731], ["U", "2d", 0.5, 0, 0.5], ["O", "4e", 0.1674, 0.1692, 0.4771], ["O", "4e", 0.279, 0.727, 0.4518], ["O", "4e", 0.355, 0.0441, 0.2601]], "relaxed_in": "r²SCAN", "starting_structure": "a calculated one from the Materials Project"}, "values": {"net_doping_per_cm3": [1e+18, 1e+19, 1e+20, 1e+21], "seebeck_coefficient_microvolt_per_K": {"300 K": [581, 384, 200, 78], "600 K": [692, 494, 300, 130], "900 K": [745, 547, 350, 163]}, "seebeck_coefficient_with_scattering_by_density_of_states_microvolt_per_K": {"300 K": [502, 307, 129, 15], "600 K": [608, 411, 218, 63], "900 K": [672, 474, 278, 101]}, "seebeck_coefficient_by_axis_microvolt_per_K": {"best conducting": {"300 K": [582, 386, 204, 77], "600 K": [694, 496, 301, 128], "900 K": [745, 547, 350, 162]}, "second": {"300 K": [584, 387, 200, 79], "600 K": [692, 494, 300, 131], "900 K": [746, 548, 351, 163]}, "third": {"300 K": [573, 376, 194, 79], "600 K": [689, 491, 298, 132], "900 K": [745, 547, 350, 163]}}, "conductivity_over_relaxation_time_1e18_per_ohm_m_s": {"300 K": [0.023, 0.23, 2.2, 16], "600 K": [0.017, 0.17, 1.7, 13], "900 K": [0.013, 0.13, 1.3, 11]}, "conductivity_over_relaxation_time_by_axis_1e18_per_ohm_m_s": {"best conducting": {"300 K": [0.028, 0.28, 2.7, 20], "600 K": [0.022, 0.22, 2.1, 17], "900 K": [0.017, 0.17, 1.6, 14]}, "second": {"300 K": [0.025, 0.25, 2.4, 17], "600 K": [0.019, 0.19, 1.8, 15], "900 K": [0.015, 0.15, 1.4, 12]}, "third": {"300 K": [0.015, 0.15, 1.4, 9.4], "600 K": [0.011, 0.11, 1.0, 8.2], "900 K": [0.0081, 0.081, 0.79, 6.8]}}, "fermi_level_below_the_valence_band_top_eV": {"300 K": [-0.1, -0.04, 0.03, 0.14], "600 K": [-0.28, -0.16, -0.04, 0.11], "900 K": [-0.49, -0.31, -0.13, 0.07]}, "conductivity_mass_in_electron_masses": {"300 K": [1.2, 1.3, 1.3, 1.8], "600 K": [1.6, 1.7, 1.7, 2.1], "900 K": [2.2, 2.2, 2.2, 2.6]}, "seebeck_mass_in_electron_masses": {"300 K": [2.0, 2.0, 2.1, 2.7], "600 K": [2.3, 2.3, 2.4, 2.5], "900 K": [2.3, 2.3, 2.3, 2.3]}, "highest_power_factor_over_relaxation_time_1e10_W_per_m_K2_s": {"300 K": 10, "600 K": 24, "900 K": 29}, "doping_at_that_power_factor_per_cm3": {"300 K": 5e+20, "600 K": 6e+20, "900 K": 8e+20}, "seebeck_coefficient_at_that_power_factor_microvolt_per_K": {"300 K": 109, "600 K": 161, "900 K": 181}, "gap_of_these_bands_eV": 3.03}, "ground_state": {"method": "r²SCAN", "program": "dft", "energy_above_hull_meV_per_atom": 61, "magnetic_order": "none"}, "notes_on_the_results": {"notes": ["Those differ slightly, which adds to the error of any difference between the runs, and can by itself fail a check.", "The bands are r²SCAN's, corrected by a fit to HSE06's own levels at 36 k-points. Near the edges the fit misses a point that is left out of it by about 6 meV, on average.", "The bands have a gap of 3.03 eV, against a gap of 1.70 eV in r²SCAN with spin–orbit coupling. HSE06 places f bands only roughly, so these results would be unreliable if the narrow f bands of U lay near a band edge, which this calculation doesn't tell.", "Within 0.3 eV of their top, the valence bands have maxima at the zone-boundary point k = (0.5, 0.5, −0.5) (one valley), at Γ (one valley, 0.01 eV lower), at the zone-boundary point k = (0.5, 0.5, −0.5) (one valley, 0.12 eV lower) and at a point near k = (0.27, 0, −0.16) (2 valleys, 0.29 eV lower). Here k is in the reciprocal axes of the conventional cell. Valleys with a barrier of under 15 meV between them count as one. Where two bands cross, the interpolation can make the crossing look like a valley.", "The sums count the calculated bands' states within 1.2 eV of the band edges, with BoltzTraP2's limit on the Fermi function's argument (fd._FD_XMAX) set to 60. For the second set, our script finds the mean squared velocity at each energy in bins of 0.005 meV, on up to eight randomly shifted k-meshes.", "BoltzTraP2 interpolated the bands from 532 k-points that symmetry leaves distinct, and misses further points near the edges by about 1 meV. The crystal's lattice planes lie up to 8.7 Å apart, so each k-point near a band edge was put on a line of 12 across the zone, at right angles to those planes. As a check, the sums were repeated with lines of half as many, and with a Fourier series that is smoother from one line to the next, each time with other random shifts. That changes the given tables of Seebeck coefficients and conductivities by 1% or less, with a coefficient's size taken as at least 86 μV/K and at most 500."]}, "run_times": {"this_property": ["r²SCAN+SOC single point with band energies, 7 runs (20 atoms, 36 k-points): from 26 s (bands at 6 k-points) to 52 s (bands at 44 k-points) on 16 vCPUs, summing to 4.3 min.", "Gaussian-process model of a hybrid's correction to the bands, 3 runs: 1 to 2 s each on 4 vCPUs (AMD EPYC), summing to 5 s.", "HSE06+SOC single point with band energies, 3 runs (20 atoms, 12 k-points, light settings): from 16 min to 22 min (both of those: bands at 9 k-points) on 32 vCPUs, summing to 57 min.", "r²SCAN+SOC single point with band energies, 5 runs (20 atoms, 36 k-points): from 5.3 min to 10 min (both of those: bands at 77 k-points) on 16 vCPUs (Intel Xeon), summing to 39 min.", "BoltzTraP2, band interpolation and Boltzmann transport, 3 runs (20 atoms, 14 bands): from 13 s (532 irreducible k-points) to 24 s (333 irreducible k-points) on 4 vCPUs, summing to 61 s.", "BoltzTraP2, band interpolation and search for valleys (20 atoms, 14 bands, 151 irreducible k-points): 4 s on 4 vCPUs (Intel Xeon).", "Together these used 42 vCPU-hours."]}}